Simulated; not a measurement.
{"series": "The residual resistivity of Rh (fcc) with Cu on sites of Rh", "what_changes": "their number", "about": "These values are gathered from the members' own records, and the series may have further members that aren't given here. A pair of members is compared in the methods that have both. The methods disagree on it if two put it in opposite orders, each by more than any stated margin, and it's otherwise too close to tell if one is within that margin. Signs are counted likewise. A percentage is null where the mean size is within the margin. Agreement between methods doesn't show that they're right.", "quantities": [{"quantity": "the residual resistivity, in µΩ·cm", "methods_and_checks": ["The Kubo–Greenwood formula on plane-wave DFT in VASP, with our own extrapolation from an added scattering rate η to none, in three random supercells of about 200 sites, with their atoms at rest after relaxations by a learned potential and then PBEsol. The cells' scatter leaves a value unsure by several per cent or more, in all the methods alike, so close members' order is unsure. We didn't calculate whether a crystal would hold so much disorder. We compared about 680 of our results with about 3 defects for each 100 sites, in PBEsol, with the dilute limit by another method and program, which they needn't match exactly. In hosts with ample carriers, about 530 defects with no spin gave a median of 0.99 times that limit, with four fifths between 0.78 and 1.22 times, and all between 0.3 and 2.5. Another 70 weak scatterers, whose limit is under 5 µΩ·cm, gave 0.8 to 2.3 times, and 34 that were run with spin 0.2 to 1.9. In semimetals and other hosts with few carriers, 46 gave 0.1 to 3.3 times. That leaves out the cases that we call unresolved and ten whose guests lay in another place, and no larger amount was compared. The functionals share these errors, so their spread is no bound on them. This method narrowly passed its lab check on crystals. r²SCAN (or PBEsol, for three with moments) was off by a factor of 1.32 on average, where our limit for passing is 1.35, against the measured residual resistivities of 21 crystals with 2 to 26% of vacancies or solutes. It gave 0.6 to 1.3 times the measured value, but 3.5 times for one nitride whose perfect crystal is unstable. It put in the right order all ten pairs that differ only in amount, and whose measured values differ by over 20%. None had interstitials or exchanged atoms, and none was of NiAl, TiN, Ru, Mo, Rh or Ir."], "members": [{"member": "2.9 for each 100 of all its sites", "r²SCAN": 7.4, "PBEsol": 7.4, "LDA": 7.4}, {"member": "5.8 for each 100 of all its sites", "r²SCAN": 14.5, "PBEsol": 14.3, "LDA": 14.4}, {"member": "12.0 for each 100 of all its sites", "r²SCAN": 28.1, "PBEsol": 27.7, "LDA": 27.7}], "agreement": {"margin": 2.0, "all methods": {"on_each_member's_sign": {"agree": 3, "disagree": 0}, "on_each_pair's_order": {"agree": 3, "disagree": 0}}, "PBEsol against r²SCAN": {"on_each_member's_sign": {"agree": 3, "disagree": 0}, "on_each_pair's_order": {"agree": 3, "disagree": 0}, "mean_difference": -0.2, "mean_absolute_difference_as_percent_of_the_mean_size": 1.2, "mean_absolute_difference_in_changes_between_members_as_percent_of_their_mean_size": 1.9}, "LDA against r²SCAN": {"on_each_member's_sign": {"agree": 3, "disagree": 0}, "on_each_pair's_order": {"agree": 3, "disagree": 0}, "mean_difference": -0.167, "mean_absolute_difference_as_percent_of_the_mean_size": 1.0, "mean_absolute_difference_in_changes_between_members_as_percent_of_their_mean_size": 1.9}}}]}